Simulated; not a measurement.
{"formula": "Au4SiP8", "space_group": "I4_1/a", "property": "band gap under pressure", "method": {"name": "r²SCAN, from cells of slightly less and more volume with the shape and atoms relaxed, at 0 K", "program": "dft", "known_error": "In our tests of r²SCAN on nine mostly stiff crystals without moments, the gap's dE/d ln V was on average 1.0 eV from the measured one and its dE/dP 7 meV per GPa, though a soft crystal's error per GPa can be many times that."}, "notes": ["The slopes leave out spin–orbit coupling, which can change them."], "values": {"gap_slope_with_pressure_meV_per_GPa": 53.6, "gap_slope_with_log_volume_eV": -4.01, "least_direct_gap_slope_with_log_volume_eV": -4.27, "hydrostatic_bulk_modulus_GPa": 74.7}, "structure": {"origin_choice": 2, "cell": {"a": 12.94, "c": 5.897}, "sites": [["Au", "16f", 0.0341, 0.0639, 0.6949], ["Si", "4a", 0, 0.25, 0.125], ["P", "16f", 0.0936, 0.1471, 0.36], ["P", "16f", 0.1599, 0.4722, 0.0938]], "relaxed_in": "r²SCAN", "starting_structure": "a guess, made by putting other elements into another crystal's structure, and relaxing or resizing it with learned potentials"}, "ground_state": {"method": "r²SCAN", "program": "dft", "energy_above_hull_meV_per_atom": 83, "band_gap_eV": 0.84, "band_gap_with_spin_orbit_eV": 0.82, "magnetic_order": "none"}, "notes_on_the_results": {"notes": ["With 2% less and more volume (steps of 0.02 in ln V), and the shape and atoms relaxed, the pressure changes by +1.57 and −1.42 GPa, which is a bulk modulus of 74.7 GPa. Each 1% of volume changes a by 0.46% and c by 0.09%.", "The r²SCAN gap changes by +80 meV when squeezed and by −80 meV when stretched, so dE/d ln V is −4.01 eV and dE/dP is 53.6 meV per GPa.", "The least direct gap changes by +85 meV when squeezed and by −86 meV when stretched, so its dE/d ln V is −4.27 eV and its dE/dP is 57.1 meV per GPa.", "The remaining notes are on the crystal's structure and ground state.", "At its size, the gap in r²SCAN is typically 20 to 40% too narrow, by our tests, and can be under half the real one."]}, "run_times": {"this_property": ["r²SCAN relaxation in a fixed cell, 5 runs (26 atoms, 81 k-points): from 10 s (3 steps) to 66 s (6 steps) on 16 vCPUs, summing to 2.4 min.", "r²SCAN single point with band energies, 3 runs (26 atoms, 48 k-points): from 18 s (bands at 39 k-points) to 29 s (bands at 38 k-points) on 16 vCPUs (Intel Xeon), summing to 66 s.", "Together these used 57 vCPU-minutes."]}}